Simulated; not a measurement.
{"formula": "AgBiP2Se6", "space_group": "R-3", "property": "relaxed structure and ground state", "method": {"name": "vdW-DF3-opt2", "program": "VASP 6.6.1", "in_general": "The crystal is relaxed with density functional theory in VASP, a plane-wave PAW code, using vdW-DF3-opt2, a nonlocal van der Waals functional, with spin. DFT starts from a learned potential's guess (PET-MAD or PET-OMat) where that lies near the starting structure, and from the starting structure too where the guess goes far. A few collinear magnetic orders are tried wherever a moment survives, and the relaxation keeps the starting symmetry unless such an order lowers it. All this is at 0 K, for perfectly ordered crystals, without zero-point energy, spin–orbit coupling or a Hubbard U. VASP gives the energies, forces and stresses, and our own optimiser moves the atoms and the cell, with the stress corrected for the finite cutoff.", "caveats": ["Spin–orbit coupling, which is left out, may narrow or close this gap. In our tests on 266 insulators with bismuth, pooled over methods from PBE and r²SCAN to hybrids and G₀W₀, it took 0.45 eV off the gap in the median, and up to 1.7."]}, "structure": {"cell": {"a": 6.674, "c": 39.294}, "sites": [["Ag", "6c", 0, 0, 0.0966], ["Bi", "6c", 0, 0, 0.4115], ["P", "6c", 0, 0, 0.2218], ["P", "6c", 0, 0, 0.2799], ["Se", "18f", 0.0099, 0.3851, 0.6282], ["Se", "18f", 0.0056, 0.6416, 0.8701]], "relaxed_in": "vdW-DF3-opt2", "starting_structure": "a measured one from the Crystallography Open Database", "before_relaxation": {"space_group": "R-3", "cell": {"a": 6.652, "c": 39.615}, "sites": [["Ag", "6c", 0, 0, 0.0944], ["Bi", "6c", 0, 0, 0.412], ["P", "6c", 0, 0, 0.2221], ["P", "6c", 0, 0, 0.279], ["Se", "18f", 0.0012, 0.3761, 0.6278], ["Se", "18f", 0.0098, 0.6437, 0.8712]]}}, "values": {"volume_Å3_per_atom": 25.26, "density_g_per_cm3": 5.6, "formation_energy_eV_per_atom": -0.154, "band_gap_eV": 1.07, "least_direct_gap_eV": 1.17, "magnetic_order": "none"}, "measured": ["Measured at an unlisted temperature: a = 6.652 Å and c = 39.615 Å (Gave et al., Inorganic Chemistry, 2005; COD 4327327). The relaxed volume is 0.1% smaller. In the measured cell, the relaxed fractional coordinates put every atom within 0.09 Å of its measured place."], "notes_on_the_results": {"notes": ["Relaxed AgBiP₂Se₆: space group R-3, 20 atoms in the primitive cell, 25.26 Å³ per atom, 5.60 g/cm³", "Neighbours: Ag has 6 Se (3 at 2.74 and 3 at 3.06 Å) [AgSe₆ octahedron, uneven bonds, angles 70 to 99°]. Bi has 6 Se (3 at 2.97 and 3 at 2.98 Å) [BiSe₆ octahedron, angles 78 to 95°]. P1 has 3 Se at 2.23 Å and 1 P at 2.28 Å. P2 has 3 Se at 2.22 Å and 1 P at 2.28 Å. Se1 has 1 P at 2.22 Å, 1 Bi at 2.98 Å and 1 Ag at 3.06 Å. Se2 has 1 P at 2.23 Å, 1 Ag at 2.74 Å and 1 Bi at 2.97 Å. The shortest Ag–Bi distance is 3.92 Å.", "The strongest bonds, judged by their lengths, form layers, and the shortest contact between those is Se–Se at 3.61 Å.", "DFT ends in this structure both from the starting structure and from a learned potential's guess.", "Formation energy: −0.154 eV per atom, from fcc Ag (space group Fm-3m), rhombohedral Bi (space group R-3m), black P (space group Cmce; measured enthalpies usually start from red P or else from white P, which lies higher) and trigonal Se (space group P3_121).", "Magnetism: no moments survive from a start with parallel spins.", "Band gap (vdW-DF3-opt2): 1.07 eV, indirect, from a point near k = (0.17, 0.17, 0) to Γ. The least direct gap is 1.17 eV, at Γ. Spin–orbit coupling, which is left out, may narrow or close this gap. In our tests on 266 insulators with bismuth, pooled over methods from PBE and r²SCAN to hybrids and G₀W₀, it took 0.45 eV off the gap in the median, and up to 1.7. Here k is in the reciprocal axes of the conventional cell."]}, "run_times": {"this_calculation": ["VASP, vdW-DF3-opt2 single point, 2 runs (20 atoms, 16 k-points, spin-polarised, light settings): 58 to 70 s each on 32 vCPUs (AMD EPYC).", "The learned potential PET-OMat, finite-difference Hessian to precondition DFT's relaxation, 4 runs (20 atoms): 9 to 13 s each on 4 vCPUs (AMD EPYC), summing to 44 s.", "VASP, vdW-DF3-opt2 relaxation, 4 runs (20 atoms): from 1.9 min (16 k-points, 3 steps) to 5.2 min (16 k-points, 8 steps) on 32 vCPUs, summing to 13 min.", "VASP, vdW-DF3-opt2 single point with band energies (20 atoms, 25 k-points, bands at 51 k-points): 2.5 min on 32 vCPUs (AMD EPYC).", "Together these used 9.3 vCPU-hours."]}}